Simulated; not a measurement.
{"formula": "MoS2", "space_group": "P6_3/mmc", "property": "a dopant's or impurity's charge states, levels and formation energy", "of": {"defect": "Bi on S's site"}, "series": ["Guests on S's site in MoS2 (P6_3/mmc)", "Bi on S's site in different crystals"], "results": {"r²SCAN+rVV10": {"method": {"name": "r²SCAN+rVV10 supercell at one k-point, searched from several starting structures in PBEsol, corrected for its size, and set against HSE06's band edges, with the energies of the states that are stable or nearly so from a larger supercell of 114 atoms at four k-points", "program": "VASP 6.6.1 for the supercells and the alignment of the band edges, and our DFT code for the host's permittivities, gap in HSE06 and competing phases, with our own scripts for the search, the relaxations and the size correction", "known_error": "As it's run here, 23 levels of single acceptors were 0.20 eV from measured ones on average, or 48% of their mean depth, and mostly too deep. It gave no value for 1 more, which may be the harder ones. The tests of the method as it's run here weren't blind: the calculation, and our rules for which values count, were refined after results on those cases had been seen, though nothing was fitted to them. With earlier builds and no larger supercell, a blind test missed our pass mark on 15 acceptors, whose depths were 0.20 eV from measured ones on average (75% of the mean depth), and mostly too large. Formation energies were checked only for 8 interstitial 3d metals in Si, and were 0.43 eV (16%) from measured ones on average, and mostly too low.", "formation_energies": "They are VASP's, all lowered by 0.01 eV, which is our DFT code's difference from it on single points at a charge of −1, each with its own elements. That is because VASP's PAW files here are lighter."}, "values": {"host_band_gap_in_HSE06_eV": 1.48, "stable_charges": [0, -1], "transition_levels": [{"charges": "0/-1", "above_valence_band_eV": 0.27, "below_conduction_band_eV": 1.21}], "formation_energy_with_fermi_level_at_valence_band_top_eV": {"+1": 1.56, "0": 1.24, "-1": 1.52}, "formation_energy_with_fermi_level_in_mid_gap_eV": 0.78, "growth_for_these_energies": {"favours_the_defect": "most", "chemical_potentials_from_elements_at_0_K_eV": {"Bi": 0.0, "S": -1.49}, "in_equilibrium_with": ["elemental Bi", "elemental Mo"]}, "unpaired_electrons": {"0": 1, "-1": 0}, "capture_of_a_carrier": {"check_of_the_relaxation_energy": {"method": "r²SCAN+rVV10 in VASP, on its own structures, corrected for each cell's size", "in_the_first_supercell_at_one_k_point_eV": 0.06, "in_114_atoms_with_four_k_points_eV": 0.06}, "charge_before": 0, "captures": "electron", "zero_phonon_line_eV": 1.21, "relaxation_energy_eV": 0.06, "mean_phonon_energy_meV": null, "huang_rhys_factor": null, "classical_barrier_to_nonradiative_capture_eV": null, "emission_peak_if_radiative_eV": 1.15, "emission_width_at_300_K_eV": 0.13}}, "bader_charges": {"method": "Bader's partition of r²SCAN+rVV10's density in our DFT code, on VASP's structures and spins, in units of e. They are usually much smaller than formal charges.", "by_the_cell's_charge": {"0": {"guest": 0.45, "atom_that_it_replaces": -0.66, "nearest_neighbours": [{"element": "Mo", "count": 3, "mean_charge": 1.12, "in_the_perfect_crystal": 1.32}, {"element": "S", "count": 9, "mean_charge": -0.71, "in_the_perfect_crystal": -0.66}]}, "−1": {"guest": 0.3, "atom_that_it_replaces": -0.66, "nearest_neighbours": [{"element": "Mo", "count": 3, "mean_charge": 1.1, "in_the_perfect_crystal": 1.32}, {"element": "S", "count": 9, "mean_charge": -0.72, "in_the_perfect_crystal": -0.66}]}}}, "second_code": {"method": "Our DFT code repeated the stable states in r²SCAN+rVV10 as single points on VASP's structures and spins, with its own PAW files and its own energies of the elements. It then searched each for a lower electronic state, with the spin free and the atoms held. The structures, the band edges, any change in a larger supercell and any hydrogen-like estimate are taken from the first calculation, so those aren't checked.", "levels_above_valence_band": {"(0/−1)": {"VASP_eV": 0.27, "dft_eV": 0.26, "difference_as_percent_of_the_gap": -0.7}}, "formation_energy_from_the_elements_in_mid_gap": {"VASP_eV": 2.28, "dft_eV": 2.26, "difference_as_percent": -0.6}, "search_by_charge": {"0": "It found no state more than 0.05 eV lower.", "−1": "It found no state more than 0.05 eV lower."}}, "g0w0": {"method": "Our DFT code ran G₀W₀ from r²SCAN, without spin–orbit coupling, on the host's own cell, with a k-mesh of 5×5×2, and on the defect's closed shells, with the supercell's 54 sites and one k-point. A closed shell's quasiparticle gives the level with the atoms held, and our own code corrects that for the cell's size, taking its charge as a point. It also adds the change that treating the layers as dielectric slabs makes to r²SCAN+rVV10's level in that cell. VASP's energy of the relaxation that follows is added where an electron leaves, and subtracted where one arrives. A level that takes several electrons at once is the mean of its steps. These levels weren't converged in the cell's size or checked against measurements, and a d or f level can depend strongly on the functional from which G₀W₀ starts.", "host's_gap_eV": 1.41, "levels": {"(0/−1)": {"r²SCAN+rVV10's_level_as_percent_of_HSE06's_gap": 18, "G₀W₀'s_level_above_its_valence_band_eV": 0.21, "as_percent_of_its_gap": 15, "steps": [{"from_charge": -1, "to_charge": 0, "G₀W₀'s_level_with_the_atoms_held_eV": 0.15, "r²SCAN+rVV10's_relaxation_energy_eV": 0.05, "change_in_a_larger_supercell_eV": 0.01}]}}}}, "HSE06": {"method": {"name": "HSE06 supercell at one k-point, with the atoms relaxed from where r²SCAN+rVV10 left them after a search in PBEsol, and corrected for its size, with r²SCAN+rVV10's changes of energy in a larger supercell of 114 atoms at four k-points", "program": "Our DFT code, after the semilocal runs in VASP 6.6.1, with our own scripts for the search, the relaxations and the size correction", "known_error": "As it's run here, 22 levels of single acceptors were 0.12 eV from measured ones on average, or 29% of their mean depth. It gave no value for 2 more, which may be the harder ones. The tests of the method as it's run here weren't blind: the calculation, and our rules for which values count, were refined after results on those cases had been seen, though nothing was fitted to them."}, "values": {"host_band_gap_eV": 1.35, "stable_charges": [0, -1], "transition_levels": [{"charges": "0/-1", "rests_on": "a hydrogen-like model with r²SCAN's band mass", "above_valence_band_eV": 0.09, "below_conduction_band_eV": 1.26, "kind": "shallow acceptor"}]}}, "DD-RSH-CAM": {"method": {"name": "DD-RSH-CAM supercell at one k-point, with the atoms relaxed from where r²SCAN+rVV10 left them after a search in PBEsol, and corrected for its size, with r²SCAN+rVV10's changes of energy in a larger supercell of 114 atoms at four k-points", "program": "Our DFT code, after the semilocal runs in VASP 6.6.1, with our own scripts for the search, the relaxations and the size correction", "known_error": "As it's run here, 20 levels of single acceptors were 0.53 eV from measured ones on average, or 122% of their mean depth, and mostly too deep. We count that as a miss. It gave no value for 4 more, which may be the harder ones. The tests of the method as it's run here weren't blind: the calculation, and our rules for which values count, were refined after results on those cases had been seen, though nothing was fitted to them."}, "values": {"host_band_gap_eV": 1.38, "stable_charges": [0, -1], "transition_levels": [{"charges": "0/-1", "above_valence_band_eV": 0.11, "below_conduction_band_eV": 1.26}]}}}, "agreement": "The functionals r²SCAN+rVV10, HSE06 and DD-RSH-CAM agree that this defect can turn negative (an acceptor level), and that it is stable at a charge of 0 and −1. A level counts here however deep it is, and needn't dope the crystal. The one level that can be compared is (0/−1): r²SCAN+rVV10, HSE06 and DD-RSH-CAM put it 18%, 7% and 8% of the way up their gaps, and differ by 11% of the gap. In HSE06 it is taken as shallow, with a hydrogen-like model's depth. These results aren't independent: the hybrids start from r²SCAN+rVV10's structures and spins, or from each other's, and try no other charge, and r²SCAN+rVV10 takes HSE06's band edges.", "formation_energy_from_the_elements_in_mid_gap": {"about": "The guest comes from its element at 0 K, and any atom that it replaces returns to its own, so no compound limits their chemical potentials. The Fermi level is in the middle of HSE06's gap, and each method has its own lowest charge there. The elements have r²SCAN's structures and magnetic orders in each method, but for weak moments and moves worth under 0.05 eV, and any change that r²SCAN found in a larger supercell is added in each. Unless it's noted otherwise, the r²SCAN and rev-vdW-DF2 values are VASP's, shifted by our DFT code's difference from it on single points in r²SCAN. The HSE06 value comes from the same code and supercells as its levels, with no dispersion forces. The rev-vdW-DF2 value comes from single points in VASP on r²SCAN's structures and spins, at each charge within 0.5 eV of the lowest in r²SCAN. HSE06's and rev-vdW-DF2's formation energies haven't been checked against measurements.", "r²SCAN+rVV10": {"program": "VASP, shifted towards our DFT code", "charge": -1, "energy_eV": 2.26}, "HSE06": {"program": "our DFT code", "charge": -1, "energy_eV": 2.17, "by_charge_with_fermi_level_at_valence_band_top_eV": {"−1": 2.85}}, "rev-vdW-DF2": {"program": "VASP, shifted towards our DFT code", "charge": -1, "energy_eV": 2.15}, "agreement": {"on_the_sign": "they agree", "spread_eV": 0.11, "spread_as_percent_of_the_mean_size": 5}}, "explaining_quantities": {"about": "These are for the first supercell, and the charges that came out stable, except those whose energy is only an estimate. Each functional relaxes from the last one's structure, and stops once it's predicted to gain under 8 meV more (16 in r²SCAN, after its first step), so distances may be a few hundredths of an Å off its own minimum, or still the last one's. One k-point can split bonds that should be equal, by as much as 6% for a soft centre in a narrow gap, and so a splitting of that size doesn't show a real distortion. A guest's move off its site may be false too. Orbitals are Kohn–Sham ones at the supercell's one k-point, which misses the band edges, and count from that functional's own valence-band top with no correction for the cell's charge, so they aren't transition levels. The nearest atoms needn't all be bonded.", "host_band_edges_on_r²SCAN+rVV10's_structure_with_the_mean_potentials_aligned": {"r²SCAN+rVV10": {"valence_band_top_eV": 0.0, "conduction_band_bottom_eV": 1.02}, "HSE06": {"valence_band_top_eV": -0.29, "conduction_band_bottom_eV": 1.19}}, "host_static_permittivity_in_r²SCAN_principal_values": [5.8, 14.8, 14.8], "r²SCAN+rVV10": {"moments_and_shares": "within VASP's atomic spheres", "nearest_atoms_of_the_replaced_atom_Å": {"Mo": [2.4, 2.4, 2.4]}, "by_charge": {"0": {"no_atom_moved_in_this_functional": true, "nearest_atoms_Å": {"Mo": [2.83, 2.86, 2.87], "S": [3.21, 3.21, 3.21, 3.22, 3.22, 3.22, 3.23, 3.23, 3.23]}, "guest_off_its_site_Å": 0.5, "largest_move_of_a_host_atom_Å": 0.12, "the_cell's_moment_μB": 1, "moment_on_the_guest_μB": 0.17, "highest_filled_orbital": {"eV": -0.2, "percent_on_the_guest": 4}, "lowest_empty_orbital": {"eV": 0.02, "percent_on_the_guest": 19}}, "-1": {"no_atom_moved_in_this_functional": true, "nearest_atoms_Å": {"Mo": [2.81, 2.82, 2.82], "S": [3.21, 3.21, 3.23, 3.23, 3.23, 3.24, 3.25, 3.25, 3.25]}, "guest_off_its_site_Å": 0.45, "largest_move_of_a_host_atom_Å": 0.12, "the_cell's_moment_μB": 0, "highest_filled_orbital": {"eV": 0.09, "percent_on_the_guest": 17}, "lowest_empty_orbital": {"eV": 1.24, "percent_on_the_guest": 0}}}}, "HSE06": {"moments_and_shares": "Hirshfeld's and Voronoi's, in our DFT code", "nearest_atoms_of_the_replaced_atom_Å": {"Mo": [2.39, 2.39, 2.39]}, "by_charge": {"-1": {"nearest_atoms_Å": {"Mo": [2.77, 2.77, 2.78], "S": [3.21, 3.21, 3.22, 3.23, 3.23, 3.23, 3.31, 3.31, 3.32]}, "guest_off_its_site_Å": 0.4, "largest_move_of_a_host_atom_Å": 0.12, "the_cell's_moment_μB": 0, "highest_filled_orbital": {"eV": 0.04, "percent_on_the_guest": 9}, "lowest_empty_orbital": {"eV": 1.61, "percent_on_the_guest": 0}}}}, "DD-RSH-CAM": {"moments_and_shares": "Hirshfeld's and Voronoi's, in our DFT code", "nearest_atoms_of_the_replaced_atom_Å": {"Mo": [2.39, 2.39, 2.39]}, "by_charge": {"0": {"nearest_atoms_Å": {"Mo": [2.82, 2.85, 2.87], "S": [3.21, 3.22, 3.22, 3.23, 3.23, 3.24, 3.24, 3.24, 3.25]}, "guest_off_its_site_Å": 0.51, "largest_move_of_a_host_atom_Å": 0.13, "the_cell's_moment_μB": 1, "moment_on_the_guest_μB": 0.15, "highest_filled_orbital": {"eV": -0.23, "percent_on_the_guest": 4}, "lowest_empty_orbital": {"eV": 0.42, "percent_on_the_guest": 19}}, "-1": {"no_atom_moved_in_this_functional": true, "nearest_atoms_Å": {"Mo": [2.8, 2.81, 2.81], "S": [3.21, 3.21, 3.23, 3.23, 3.23, 3.24, 3.28, 3.28, 3.28]}, "guest_off_its_site_Å": 0.45, "largest_move_of_a_host_atom_Å": 0.12, "the_cell's_moment_μB": 0, "highest_filled_orbital": {"eV": 0.07, "percent_on_the_guest": 12}, "lowest_empty_orbital": {"eV": 1.62, "percent_on_the_guest": 0}}}}}, "structure": {"host": {"relaxed_in": "r²SCAN+rVV10", "relaxed_by": "our DFT code", "cell": {"a": 3.173, "c": 12.436}, "sites": [["Mo", "2c", "1/3", "2/3", 0.25], ["S", "4f", "1/3", "2/3", 0.6249]], "starting_structure": "a measured one from the Crystallography Open Database"}, "defect_in_r²SCAN+rVV10": {"supercell_vectors_Å": [[9.52, 0.0, 0.0], [4.76, 8.244, 0.0], [0.0, 0.0, 12.436]], "the_16_nearest_atoms_from_the_guest_by_charge_Å": {"0": [["Mo", -1.6, -0.92, 2.14], ["Mo", 1.64, -0.91, 2.16], ["Mo", 0.03, 1.88, 2.17], ["S", -1.59, -0.92, -2.63], ["S", 1.6, -0.92, -2.63], ["S", 0.01, 1.85, -2.63], ["S", -1.58, 2.74, 0.6], ["S", 1.58, -2.74, 0.6], ["S", -1.59, -2.75, 0.58], ["S", -3.17, 0.0, 0.58], ["S", 1.59, 2.74, 0.59], ["S", 3.18, 0.01, 0.58], ["S", 0.01, 0.0, 3.64], ["Mo", 0.0, 0.0, -4.17], ["Mo", 0.0, -3.65, 2.13], ["Mo", -3.17, 1.82, 2.13]], "-1": [["Mo", -1.62, -0.94, 2.1], ["Mo", 1.63, -0.95, 2.11], ["Mo", 0.0, 1.88, 2.11], ["S", 3.17, -0.01, 0.54], ["S", 1.58, 2.75, 0.54], ["S", -3.18, -0.01, 0.53], ["S", -1.6, 2.75, 0.55], ["S", -1.59, -2.76, 0.54], ["S", 1.59, -2.77, 0.55], ["S", 0.0, 1.84, -2.68], ["S", 1.59, -0.93, -2.67], ["S", -1.6, -0.93, -2.67], ["S", 0.0, -0.01, 3.58], ["Mo", 3.18, 1.83, 2.09], ["Mo", -0.01, -0.01, -4.22], ["Mo", -3.18, 1.83, 2.09]]}}}, "notes": {"on all the methods": ["Charges from +3 to −1 were calculated, in a supercell of 54 atoms whose images lie 9.5 Å apart. There, at one mean-value k-point, away from Γ, VASP relaxed 30 defect structures with PBEsol, and then, with r²SCAN+rVV10, the best at each charge that the defect held. A relaxation stops, often at its first step in the second functional, once it is predicted to gain under 4 meV more in the first or 8 meV in the second (16 after its first step), and that gain is counted. One that runs out of steps may have up to 50 meV left. The size correction (after Kumagai and Oba) uses a static permittivity of 5.8 to 14.8 by axis. That correction takes the crystal as uniform, and served for the search's comparisons of sites, structures and spins in PBEsol and r²SCAN+rVV10, and for relaxation energies. For the formation energies and levels it was then replaced, in each functional and supercell, by a like correction for a Gaussian charge in a stack of dielectric slabs, one for each layer, with 0.7 Å of vacuum between them and the same overall permittivities. That includes a dipole across the nearest gap between layers, whose size was matched to the far atoms' potentials. None of the tests against measurements used the slabs. Of the structures in PBEsol, 12 began from random distortions, at charges of +1, 0 and −1. Where PBEsol left other forms near the best there, the lowest few were relaxed in r²SCAN+rVV10 too. That stage found no clearly lower state that is counted.", "Each layer's mean position in its plane was held, since in a supercell one defect can make whole layers slide, as it couldn't in a large crystal. Spin–orbit coupling is left out, and could move a level in the 6p shell of Bi by half an eV or more, though hardly one in its 6s shell.", "Only the nearest neighbours are listed, so longer bonds may be left out.", "Every value leaves out spin–orbit coupling, which in r²SCAN+rVV10 hardly changes the host's gap.", "The host was relaxed with its symmetry kept. On a coarser k-mesh that both codes took, VASP's gap with the supercell's PAW files differs from our DFT code's in HSE06 by +0.013 eV (+0.9%), and in DD-RSH-CAM by +0.011 eV (+0.7%).", "DD-RSH-CAM's share of exact exchange comes from the electronic permittivity in r²SCAN, and wasn't made self-consistent. Fitted to the screening in the random-phase approximation on r²SCAN's bands, its inverse range is 1.39 Å⁻¹.", "The search can still miss a lower structure. In 91 settled defects of a random sample, twelve further random starting structures at each charge that they held lowered the least energy at some Fermi level by over 0.1 eV in 11, in r²SCAN's first supercell. The median of those falls was 0.4 eV (17% of the gap), and the largest 1.9 eV. Counting unstable charges too, 27 of 424 states fell by over 0.1 eV. This record's values include no such further random structures.", "To scale any error here, 0.1 eV is 6.8% of this crystal's gap in HSE06. The tests and other runs of ours that the methods' notes cite mostly used earlier builds of the programs."], "on r²SCAN+rVV10": ["Aligned by the mean electrostatic potential, HSE06's valence-band top lies 0.29 eV below r²SCAN+rVV10's, and its conduction-band bottom 0.17 eV above r²SCAN+rVV10's, whose gap is 1.02 eV with the supercell's settings. Unless it is said below, a deep level stays put while those edges move, so its depth changes by that edge's shift.", "With r²SCAN+rVV10, VASP also relaxed the states that are stable or nearly so in a larger supercell, of 114 atoms whose images lie 13.8 Å apart, and corrected them likewise. That changed their energies by −0.01 eV at +1, +0.03 eV at 0 and +0.04 eV at −1. In that cell they and the perfect crystal were last relaxed with four k-points in place of one, which by itself changed their energies by up to 0.01 eV, except that a state with a trapped or a widely spread carrier kept one, and takes that change from a state without it. The results include those changes, while the structures and the relaxation that follows a capture are the first cell's. Any other charge takes the change of the nearest one that was repeated. Counting from the valence-band top, the first cell alone gave (0/−1) at 0.27 eV.", "No positive state was found to be stable in the gap (though the crossing (+1/0) lies only 0.32 eV inside the valence band).", "At a charge of −1, it has 3 Mo at 2.82 Å and 9 S at 3.21 to 3.25 Å, where S had 3 Mo at 2.40 Å and 6 S at 3.17 Å, and lies 0.4 Å off the site. At a charge of 0, with one unpaired electron and 60% of the atoms' spin on two Mo and one Bi, it has 3 Mo at 2.83 to 2.87 Å and 9 S at 3.22 Å, where S had 3 Mo at 2.40 Å and 6 S at 3.17 Å, and lies 0.5 Å off the site.", "At a charge of 0 the defect can capture an electron from the conduction-band bottom, which frees 1.21 eV. The atoms then move, by 0.9 amu^½ Å in mass-weighted distance, and give 0.06 eV to phonons, so the emission peaks at 1.15 eV. They relax too little within the cell for the phonons' energy to be told from noise, but by a classical estimate the band is 0.13 eV wide at half its height at 300 K. As it came, that energy is 27 meV, for a Huang–Rhys factor of 2.1, which is only for information. The two states' parabolas cross 5.9 eV up, which is the classical barrier to capture without light. Any error in HSE06's gap passes into these energies. With so little relaxation the barrier can't be told from noise either. In our tests of an earlier version of this method in GaN, emission peaks were 0.15 to 0.9 eV too low, or 4 to 26% of its gap.", "The supercell's shape and volume were held, and the strain around this Bi reaches its images, so the formation energies may be too high or too low.", "At a charge of +1, where it isn't stable, the last carriers may be the band's own, which only so small a cell holds near the defect.", "The chemical potentials rest on energies at 0 K in r²SCAN+rVV10, by our DFT code, of the elements, the host and any competing phases, each relaxed within its symmetry and searched for lower magnetic states in small cells. Those phases were picked from lists of known and predicted crystals by earlier calculations and learned potentials' estimates, so one may have been missed. Unmeasured cells that seem to be only the host with a little of the guest weren't counted."], "on HSE06": ["Our DFT code then relaxed the perfect cell and four of the defect's structures in HSE06, on the same lattice but without dispersion forces. The perfect cell's atoms moved by up to 0.02 Å, which gained 0.14 eV, and the defect's structures were given the same moves beforehand. The valence-band top and the gap of 1.35 eV are HSE06's by our DFT code for the crystal's own cell, whose atoms were relaxed likewise, but on a k-mesh and with its symmetry kept. That narrowed the gap by 0.13 eV.", "At each structure's end our DFT code searched for a lower electronic state, with the net spin free. The atoms were held in that search, so it can miss a state that is lower only once they have moved. For the states that count it found none more than 0.03 eV lower.", "With r²SCAN+rVV10, VASP also relaxed the states that are stable or nearly so in a larger supercell, of 114 atoms whose images lie 13.8 Å apart, and corrected them likewise. That changed their energies by −0.01 eV at +1, +0.03 eV at 0 and +0.04 eV at −1. In that cell they and the perfect crystal were last relaxed with four k-points in place of one, which by itself changed their energies by up to 0.01 eV, except that a state with a trapped or a widely spread carrier kept one, and takes that change from a state without it. HSE06 wasn't run in that cell, and its energies at those charges are given the same changes. Any other charge takes the change of the nearest one that was repeated.", "As the Fermi level rises through the gap, the defect's charge goes from 0 to −1. (0/−1) is shallow: no deeper state of its hole was found, and a hydrogen-like model with a calculated band mass of 0.74 free-electron masses binds it by roughly 0.086 eV. No positive state was found to be stable in the gap (though the crossing (+1/−1) lies only 0.06 eV inside the valence band).", "Counting from the valence-band top, the study from r²SCAN+rVV10's energies, in HSE06's gap of 1.48 eV on r²SCAN's structure, has (0/−1) at 0.27 eV.", "At a charge of −1, it has 3 Mo at 2.77 Å and 9 S at 3.21 to 3.32 Å, where S had 3 Mo at 2.39 Å and 6 S at 3.17 Å, and lies 0.4 Å off the site.", "The defect's own relaxation in HSE06 gained 0.03 eV at +1, 0.01 eV at 0 and 0.01 eV at −1.", "A shallow level's depth isn't the hybrid's own, since the model takes the mass and permittivity that the study in r²SCAN used."], "on DD-RSH-CAM": ["Our DFT code then relaxed the perfect cell and four of the defect's structures in DD-RSH-CAM, on the same lattice but without dispersion forces. The perfect cell's atoms moved by up to 0.02 Å, which gained 0.14 eV, and the defect's structures were given the same moves beforehand. The valence-band top and the gap of 1.38 eV are DD-RSH-CAM's by our DFT code for the crystal's own cell, whose atoms were relaxed likewise, but on a k-mesh and with its symmetry kept. That narrowed the gap by 0.11 eV. DD-RSH-CAM's share of exact exchange falls from 100% at short range to 8% at long range, which is the inverse of the crystal's electronic permittivity, and is half way between at 0.3 Å. Where a band edge is made of d levels whose shell isn't full, DD-RSH-CAM's gap can be far too wide: by 1 to 3 eV in the monoxides from MnO to NiO (Liu et al., 2020, J. Phys.: Condens. Matter 32, 015502). In our tests it is 0.7 eV too wide in TiO₂, whose shell is empty, and in LiCoO₂, whose cobalt has no moment, it is 6.5 eV where HSE06 gives 4.2.", "At each structure's end our DFT code searched for a lower electronic state, with the net spin free. The atoms were held in that search, so it can miss a state that is lower only once they have moved. For the states that count it found none more than 0.03 eV lower.", "With r²SCAN+rVV10, VASP also relaxed the states that are stable or nearly so in a larger supercell, of 114 atoms whose images lie 13.8 Å apart, and corrected them likewise. That changed their energies by −0.01 eV at +1, +0.03 eV at 0 and +0.04 eV at −1. In that cell they and the perfect crystal were last relaxed with four k-points in place of one, which by itself changed their energies by up to 0.01 eV, except that a state with a trapped or a widely spread carrier kept one, and takes that change from a state without it. DD-RSH-CAM wasn't run in that cell, and its energies at those charges are given the same changes. Any other charge takes the change of the nearest one that was repeated.", "As the Fermi level rises through the gap, the defect's charge goes from 0 to −1. (0/−1) lies 0.11 eV above the valence-band top and 1.26 eV below the conduction-band bottom. No positive state was found to be stable in the gap (though the crossing (+1/0) lies only 0.17 eV inside the valence band).", "Counting from the valence-band top, the study from r²SCAN+rVV10's energies, in HSE06's gap of 1.5 eV, has (0/−1) at 0.27 eV. That puts (0/−1) 1.21 eV below HSE06's conduction-band bottom.", "At a charge of −1, it has 3 Mo at 2.81 Å and 9 S at 3.21 to 3.28 Å, where S had 3 Mo at 2.39 Å and 6 S at 3.17 Å, and lies 0.4 Å off the site. At a charge of 0, with one unpaired electron and 61% of the atoms' spin on two Mo and one Bi, it has 3 Mo at 2.82 to 2.87 Å and 9 S at 3.21 to 3.25 Å, where S had 3 Mo at 2.39 Å and 6 S at 3.17 Å, and lies 0.5 Å off the site.", "The defect's own relaxation in DD-RSH-CAM gained 0.01 eV at +1, 0.01 eV at 0 and 0.00 eV at −1."]}, "run_times": ["HSE06 single point, with a search for lower states, in our DFT code (54 atoms): 192 s on 8 vCPUs (AMD EPYC).", "HSE06 relaxation, with a search for lower states, in our DFT code (54 atoms): 106 s on 8 vCPUs (AMD EPYC).", "HSE06 band edges of the host in our DFT code (6 atoms): 6 s on 16 vCPUs (AMD EPYC).", "HSE06 relaxation of the host's own cell in our DFT code (6 atoms): 13 s on 8 vCPUs (AMD EPYC).", "HSE06 band edges of the host in our DFT code (6 atoms): 16 s on 8 vCPUs (Intel Xeon).", "HSE06 relaxation, with a search for lower states, in our DFT code, 4 runs (54 atoms): 19 to 24 s each on one H200.", "DD-RSH-CAM single point, with a search for lower states, in our DFT code (54 atoms): 242 s on 8 vCPUs (AMD EPYC).", "DD-RSH-CAM relaxation, with a search for lower states, in our DFT code (54 atoms): 112 s on 8 vCPUs (AMD EPYC).", "DD-RSH-CAM band edges of the host in our DFT code (6 atoms): 6 s on 16 vCPUs (AMD EPYC).", "DD-RSH-CAM relaxation of the host's own cell in our DFT code (6 atoms): 11 s on 8 vCPUs (AMD EPYC).", "DD-RSH-CAM band edges of the host in our DFT code (6 atoms): 17 s on 8 vCPUs (Intel Xeon).", "DD-RSH-CAM relaxation, with a search for lower states, in our DFT code, 4 runs (54 atoms): 20 to 47 s each on one H200.", "HSE06 single point of a reference in our DFT code, 2 runs (2 to 32 atoms): 16 to 44 s each on 8 vCPUs (AMD EPYC).", "r²SCAN+rVV10 single point, with a search for lower states, in our DFT code, 3 runs (54 atoms): 63 to 86 s each on 8 vCPUs (AMD EPYC).", "r²SCAN+rVV10 single point of a reference in our DFT code, 2 runs (2 to 32 atoms): 9 to 14 s each on 8 vCPUs (Intel Xeon).", "G₀W₀ of the host in our DFT code (6 atoms): 5 s on 32 vCPUs (AMD EPYC).", "G₀W₀ of a doped supercell in our DFT code (54 atoms): 42 s on 16 vCPUs (AMD EPYC)."]}